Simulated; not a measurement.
{"formula": "K2InMoF6", "space_group": "Pmmn", "property": "band gap", "method": {"name": "HSE06, without phonons or spin–orbit coupling", "program": "dft", "known_error": "In our one test on a magnet of a 4d or 5d metal HSE06's gap was about 2 eV wider than the measured one, and in 44 magnetic insulators of 3d metals it missed by 0.7 eV on average."}, "notes": ["The least direct gap is taken within one spin.", "Excitations within a partly filled d shell can absorb light far below this gap.", "HSE06 with spin–orbit coupling isn't set up here for magnets.", "Spin–orbit coupling, which is left out, may change this gap.", "An atomic sphere holds only a third to three quarters of a 4d or 5d ion's spin.", "Coordinates of k are in the reciprocal axes of the conventional cell.", "The remaining notes are on the crystal's structure and ground state.", "The gap in r²SCAN+U may be too narrow, but a U on Mo or W can also open a gap in a crystal that is really a metal.", "r²SCAN+U can choose the wrong magnetic order, or give one to a crystal that really has none."], "caution": "The crystal's structure or ground state is in some doubt; see the notes after the results.", "values": {"band_gap_eV": 3.48, "gap_type": "between opposite spins", "valence_top_at": "zone-boundary point k = (0.5, 0.5, 0.5)", "conduction_bottom_at": "zone-boundary point k = (0.5, 0.5, 0)", "least_direct_gap_eV": 3.54, "least_direct_gap_at": "zone-boundary point k = (0.5, 0.5, 0)", "band_gap_with_spin_orbit_eV": null, "sizes_of_the_largest_moments_within_atomic_spheres_μB": {"Mo": 1.68}}, "structure": {"origin_choice": 2, "cell": {"a": 6.114, "b": 8.791, "c": 7.527}, "sites": [["K", "4e", 0.25, 0.0347, 0.1979], ["In", "2a", 0.25, 0.25, 0.7258], ["Mo", "2b", 0.25, 0.75, 0.845], ["F", "4e", 0.25, 0.5146, 0.8522], ["F", "4f", -0.0011, 0.25, 0.3322], ["F", "4f", 0.5082, 0.25, 0.9561]], "relaxed_in": "r²SCAN+U (U = 2.7 eV on Mo)", "starting_structure": "a calculated one from the Alexandria database"}, "ground_state": {"method": "r²SCAN+U", "program": "dft", "energy_above_hull_meV_per_atom": 82, "band_gap_eV": 3.51, "magnetic_order": "ferromagnetic", "kind_of_order_is_decided_in_this_method": false}, "notes_on_the_results": {"notes": ["The valence top is in the majority spin, and the conduction bottom in the other.", "The remaining notes are on the crystal's structure and ground state.", "The lowest calculated mixture of competing phases rests on the fitted energy of Mo, with which that metal's compounds are usually off by 0.1 eV for each of its atoms, and seldom by over 0.3. Alloys and other metal-rich compounds of Mo are left out in r²SCAN+U, and one of them might lower the mixture.", "The magnetic order is undecided, since the lowest states are too close to rank with confidence."]}, "run_times": {"this_property": ["HSE06 single point with band energies (20 atoms, 3×3×3 k-mesh, bands at 8 k-points, spin-polarised): 27 s on 16 vCPUs (AMD EPYC).", "PBEsol+U single point (20 atoms, 8 k-points, spin-polarised): 10 s on 4 vCPUs (Intel Xeon).", "HSE06 single point (20 atoms, 3×3×3 k-mesh, spin-polarised): 25 s on 16 vCPUs (AMD EPYC).", "Together these used 15 vCPU-minutes."]}}